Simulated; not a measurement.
{"material": "amorphous Ta₅₄Si₁₈Hf₁₇Al₁₁ oxide", "nominal_atomic_percent": {"Al": 3.42, "Hf": 5.29, "O": 68.9, "Si": 5.6, "Ta": 16.8}, "how_its_cells_were_made": "The learned potential PET-MAD-S 1.6 cooled 6 melts of about 99 atoms (starting temperature 4100 to 4400 K) at 90 to 97 K/ps, with its pressure corrected to DFT's, to 45% of their starting temperature, and then to 300 K in a few ps. VASP, in r²SCAN+rVV10 without spin, then relaxed each glass's atoms and volume at 0 K. Springs kept the hot anions from pairing. So fast a quench leaves more disorder than a real glass has, and the composition may really crystallise or unmix.", "cell": "Number 6 of 6. One cell's values scatter about the glass's.", "atoms_in_the_cell": {"Al": 3, "Hf": 6, "O": 69, "Si": 5, "Ta": 17}, "structure": {"method": "A learned potential's quench, last relaxed in r²SCAN+rVV10 by our DFT code.", "cubic_cell_side_angstrom": 11.085, "positions_angstrom": {"Al": [[1.0, 3.44, 4.41], [0.85, 7.43, 4.52], [6.41, 7.1, 6.5]], "Hf": [[0.58, 2.8, 9.53], [6.71, 4.94, 4.31], [10.36, 7.7, 8.08], [1.06, 1.22, 6.84], [4.16, 2.57, 4.81], [7.82, 2.02, 5.12]], "O": [[1.89, 2.17, 5.26], [9.71, 5.61, 7.41], [10.54, 0.39, 5.8], [6.82, 1.29, 10.54], [7.72, 6.29, 5.61], [1.03, 9.2, 4.67], [1.99, 2.76, 7.87], [4.84, 4.36, 3.83], [0.32, 6.66, 3.13], [2.31, 3.78, 10.14], [2.68, 8.56, 1.41], [0.88, 7.13, 8.96], [10.85, 1.77, 11.07], [10.7, 2.59, 7.57], [0.69, 0.71, 8.93], [10.44, 7.4, 5.62], [9.11, 5.27, 3.59], [6.68, 6.08, 2.72], [9.03, 7.09, 9.46], [2.68, 5.71, 8.01], [9.47, 10.23, 0.85], [0.53, 9.09, 7.07], [8.26, 1.88, 7.24], [9.09, 9.41, 7.07], [8.75, 3.83, 5.85], [4.04, 4.91, 0.92], [6.47, 10.87, 8.46], [2.31, 4.49, 3.97], [4.72, 5.03, 9.41], [9.15, 0.29, 9.21], [10.43, 4.87, 1.4], [7.51, 4.07, 8.72], [1.37, 10.65, 0.18], [8.28, 0.73, 3.34], [9.4, 9.43, 3.9], [3.98, 9.23, 5.14], [5.22, 6.25, 5.5], [0.15, 4.65, 5.36], [8.41, 2.78, 1.04], [6.17, 2.97, 5.4], [3.62, 6.74, 2.98], [4.89, 0.7, 4.98], [4.44, 2.69, 8.99], [3.83, 4.02, 6.24], [7.25, 6.22, 0.09], [10.44, 7.4, 0.81], [1.65, 6.07, 0.99], [6.13, 3.68, 11.06], [7.77, 3.31, 3.49], [3.52, 2.24, 2.99], [4.43, 10.08, 10.46], [5.26, 7.56, 1.01], [6.49, 6.62, 8.19], [3.27, 7.2, 10.21], [6.62, 9.57, 3.57], [7.44, 9.09, 10.15], [10.76, 2.83, 3.36], [10.12, 4.01, 9.51], [4.02, 10.94, 2.13], [6.76, 10.52, 1.18], [6.3, 8.82, 6.39], [2.5, 10.92, 6.72], [7.35, 0.09, 5.78], [10.38, 9.17, 9.72], [3.04, 8.29, 7.84], [3.81, 1.73, 0.44], [7.92, 8.16, 1.56], [5.94, 1.91, 1.89], [2.29, 7.03, 5.42]], "Si": [[0.18, 6.26, 1.59], [2.48, 7.1, 8.81], [4.39, 1.43, 1.95], [6.9, 2.4, 0.62], [6.73, 7.03, 1.44]], "Ta": [[9.1, 8.27, 10.9], [3.46, 6.72, 1.0], [2.45, 9.13, 6.26], [9.65, 5.59, 5.38], [5.73, 10.07, 5.1], [9.4, 3.67, 2.43], [6.55, 5.41, 9.57], [10.32, 9.65, 5.52], [10.71, 0.02, 10.42], [8.1, 0.01, 7.68], [9.21, 3.75, 7.87], [3.08, 10.14, 0.69], [3.58, 5.76, 4.5], [8.18, 10.2, 2.49], [3.4, 3.98, 8.02], [6.3, 10.52, 10.44], [4.11, 3.46, 10.76]]}}, "density": {"method": "The volume that VASP's r²SCAN+rVV10 gave after the learned potential's quench.", "known_error": "It was 4% from the measured density (root mean square) in 45 oxide glasses and dense films.", "g_per_cm3": 6.67}, "thermal_conductivity": {"method": "Calculated by the harmonic theory of Allen and Feldman, in r²SCAN+rVV10 without spin, by our plane-wave PAW DFT code. That relaxed the cell's atoms again at its volume, to 0.003 eV/Å, and found its force constants by perturbation theory, at 500 eV and Γ. They were interpolated to 4×4×4 wavevectors, with the long-ranged forces of the Born charges. A mode's diffusivity sums its couplings to the others by the heat flux, and we gave that sum's delta function a Gaussian's standard deviation of 1.2 meV, which is four spacings of the lower half of the modes. The modes have Bose–Einstein statistics, and the structure is frozen at every temperature. Anharmonicity, the long free paths of sound waves, any electrons' heat and a film's interfaces are left out.", "known_error": "It usually reads low, and it failed its check on films. For about 55 bulk oxide glasses at room temperature, it gave a median 0.8 of the measured value, and 0.65 to 1.1 for eight in ten. About a quarter of those were measured as diffusivities, which we multiplied by our own heat capacities. For 19 oxide and nitride films the median was 0.8 too, but that range was 0.5 to 1.6, and it predicted the changes between one laboratory's films no better than assuming none. In–Zn and In–Ga–Zn oxides read 0.45 to 0.75, and no oxide of Hf or Zr could be checked. Other temperatures are nearly unchecked, and the cold values can be much lower still, as Si₃N₄'s was at 100 K.", "at_300_k_w_per_m_k": 0.64, "along_x_y_and_z_at_300_k_w_per_m_k": [0.678, 0.646, 0.595], "by_temperature_w_per_m_k": {"100 K": 0.328, "150 K": 0.443, "200 K": 0.527, "250 K": 0.591, "300 K": 0.64, "400 K": 0.705, "500 K": 0.745, "600 K": 0.769}}, "dielectric_response": {"method": "Perturbation theory in r²SCAN+rVV10 by our DFT code, on a shifted 2×2×2 mesh, with the ions' part from the harmonic modes at Γ. One soft mode can dominate that part in a cell.", "known_error": "These weren't themselves checked against measurements. In 356 oxide cells both constants were a median 2% above those of a method in VASP, whose static constant erred by about 25% against measured oxides. That one was 1.6 to 1.8 times too high for five of nine films with much La or Zr, and only 0.4 to 0.6 of the four highest measured constants, those of Nb₂O₅, SrTa₂O₆, LaLuO₃ and a bismuth borate.", "electronic_dielectric_constant": 3.75, "static_dielectric_constant": 14.7, "mean_born_charges_e": {"Al": 3.07, "Hf": 4.9, "O": -2.28, "Si": 3.92, "Ta": 5.85}}, "run_times": ["r²SCAN+rVV10 relaxation, perturbation theory with a field and Allen–Feldman sums in our DFT code (100 atoms): 707 s on 16 vCPUs (AMD EPYC)."]}